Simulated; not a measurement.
{"formula": "Tl2ThCl6", "space_group": "P2_1/c", "property": "orbital make-up of the electronic states", "method": {"name": "r²SCAN+rVV10, with Löwdin's projections of the states", "program": "our DFT code", "known_error": "In our tests on 61 crystals, our DFT code and VASP agreed within 0.05 eV on a centre and 1 point on a share nine times in ten, but another choice of orbitals often changes a share by 10 to 60% of itself, and typically moves a centre by 0.1 eV, or by 0.3 for an early metal's d and 0.7 for a metal's p."}, "notes": ["Our DFT code projects the states on free atoms' orbitals, made orthogonal by Löwdin's method, and our own script averages over energy, so counts and shares are approximate.", "A shell's centre is the mean energy of the middle 80% of its filled states, over all its element's atoms, and its marks are the means around their 10% and 90% points. Its count includes its share of the bonds, so a formally empty shell has one too.", "Energies are from the valence-band top, and states are counted down to −12 eV, or −17 for Tl 6s, Tl 6p, Th 6d and Cl 3p. A shell may have gaps between its marks, so its centre is a mean and needn't be a level. Weight in a distant band can pull a mark far out, and the centre too.", "The shares of the highest filled and the lowest empty state are means over any states that are degenerate with them. Those within 0.3 eV can differ, since a flatter band nearby can outweigh that state.", "In reality the 5f states of Th are much changed by spin–orbit coupling and by correlation, which are left out, so their figures are only a rough guide.", "The rest of the states lies in shells that aren't named, such as most elements' outer s, or in no orbital, as between the atoms. Most metals' empty p shells aren't projected on, so their neighbours' counts and shares take in part of that weight.", "The d shell of Th is wide enough to take in part of the neighbours' states, so its weight in the filled states can be too high.", "The f shell of Th is empty in the free atom, so its count is mixed in from other states, and its weight in the filled states depends much on the projection.", "r²SCAN puts the empty f levels of Th too low, so their share of the lowest empty states can be too high.", "These states are calculated without spin–orbit coupling, which would split Th 5f, Th 6d and Tl 6p.", "The remaining notes are on the crystal's structure and ground state.", "Without spin–orbit coupling, the gap in r²SCAN+rVV10 of a halide of Tl or Pb is typically about 10% too narrow.", "With spin–orbit coupling a gap in r²SCAN+rVV10 is usually too narrow, so it needn't be nearer the real one than the gap without."], "caution": "The crystal's structure or ground state is in some doubt; see the notes after the results.", "structure": {"cell": {"a": 7.109, "b": 7.843, "c": 12.179, "beta": 123.72}, "sites": [["Tl", "4e", 0.2751, 0.0802, 0.7476], ["Th", "2a", 0, 0, 0], ["Cl", "4e", 0.1657, 0.0204, 0.2581], ["Cl", "4e", 0.2287, 0.7079, 0.0436], ["Cl", "4e", 0.3554, 0.1823, 0.0419]], "relaxed_in": "r²SCAN+rVV10", "starting_structure": "a calculated one from the Alexandria database"}, "values": {"filled_shells": {"Tl 6s": {"electrons_per_atom": 2.0, "centre_eV": -2.61, "lower_mark_eV": -4.0, "upper_mark_eV": -0.2}, "Tl 6p": {"electrons_per_atom": 0.7, "centre_eV": null, "lower_mark_eV": null, "upper_mark_eV": -1.3}, "Th 6d": {"electrons_per_atom": 2.1, "centre_eV": null, "lower_mark_eV": null, "upper_mark_eV": -1.5}, "Th 5f": {"electrons_per_atom": 0.6, "centre_eV": -1.23, "lower_mark_eV": -2.0, "upper_mark_eV": -0.7}, "Cl 3p": {"electrons_per_atom": 5.4, "centre_eV": -1.56, "lower_mark_eV": -2.8, "upper_mark_eV": -0.7}}, "shares_within_0.3_eV_of_the_valence_band_top_percent": {"Cl 3p": 63, "Tl 6s": 33, "Th 6d": 1, "Th 5f": 1, "the rest": 1}, "shares_within_0.3_eV_of_the_conduction_band_bottom_percent": {"Th 5f": 76, "Tl 6p": 17, "Th 6d": 3, "Cl 3p": 2, "the rest": 3}, "shares_of_the_highest_filled_state_percent": {"Cl 3p": 65, "Tl 6s": 33, "Th 5f": 1, "the rest": 1}, "shares_of_the_lowest_empty_state_percent": {"Th 5f": 65, "Tl 6p": 27, "Cl 3p": 3, "the rest": 5}}, "ground_state": {"method": "r²SCAN+rVV10", "program": "our DFT code", "energy_above_hull_meV_per_atom": 60, "magnetic_order": "none"}, "notes_on_the_results": {"notes": ["Part of Tl 6p lies far down, among the s bands, which pull its lower mark down to −14.5 eV, and can pull its centre too, which comes out at −4.40 eV, so neither is given as a value.", "Part of Th 6d lies far down, among the s bands, which pull its lower mark down to −13.9 eV, and can pull its centre too, which comes out at −4.18 eV, so neither is given as a value.", "The remaining notes are on the crystal's structure and ground state.", "The crystal's relaxation moved far from the starting structure.", "The crystal lies 60 meV per atom above another structure of this formula, one built by analogy with a form of In₂ThBr₆, in space group C2/c."]}, "run_times": {"this_property": ["Our DFT code, r²SCAN+rVV10 single point with density of states (18 atoms, 48 k-points, 336-point k-mesh for the density of states): 1.8 min on 16 vCPUs (Intel Xeon)."]}}